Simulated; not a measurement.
{"formula": "Li3MnV(PO4)3", "space_group": "P-1", "property": "relaxed structure and formation energy", "method": {"name": "r²SCAN+U (U = 1.7 eV on Mn and 1 eV on V)", "program": "dft", "known_error": "On oxides and halides with a U in our tests, it missed measured formation enthalpies by 0.03 eV per atom and volumes by 1% on average. Its competing phases and elements may have used any of our builds. Put on one zero, their energies agreed within 0.13 meV per atom in nine of ten, but about one magnetic run in fifty ended in another state."}, "notes": ["A learned potential took the relaxation's first steps, and DFT finished it. No distortion of lower symmetry was looked for, except any that an order of spins or orbitals brings, so the crystal may be unstable against one.", "The hull is built from a list of measured and predicted phases of these elements, in the same method. Most of those were relaxed by a learned potential and then loosely by DFT, which in a few left the potential's cell as it was.", "The energies of the metals with a U, and of O₂, F₂ and Cl₂, each have a shift that is fitted to measured formation enthalpies.", "A label such as Li1 counts that element's sites, in the structure's order.", "The formation energy is relative to bcc Li, Mn's fitted energy, V's fitted energy, black P (measured enthalpies usually start from red P or else from white P, which lies higher) and O₂'s fitted energy.", "Its gap is called direct or indirect in the zone of the magnetic cell, which is twice as large as the crystal's primitive cell and folds its bands.", "In our tests on oxides, the gap in r²SCAN with a U missed measured ones by 0.5 eV on average, and was about as often too wide as too narrow.", "r²SCAN+U can choose the wrong magnetic order, or give one to a crystal that really has none.", "With a U, an order of the d orbitals can distort a crystal far more than it really does."], "caution": "Some of these results are doubtful; see the notes after them.", "structure": {"cell": {"a": 8.399, "b": 8.426, "c": 8.848, "alpha": 90.5, "beta": 117.56, "gamma": 119.82}, "sites": [["Li", "2i", 0.0665, 0.2266, 0.1502], ["Li", "2i", 0.1886, 0.4157, 0.8531], ["Li", "2i", 0.4159, 0.835, 0.1472], ["Mn", "2i", 0.2955, 0.1474, 0.9441], ["V", "2i", 0.2971, 0.6511, 0.4468], ["P", "2i", 0.2038, 0.7393, 0.7506], ["P", "2i", 0.2146, 0.9534, 0.2494], ["P", "2i", 0.4876, 0.5331, 0.2515], ["O", "2i", 0.0291, 0.3789, 0.2878], ["O", "2i", 0.0524, 0.003, 0.2142], ["O", "2i", 0.1379, 0.7545, 0.284], ["O", "2i", 0.1935, 0.6636, 0.5834], ["O", "2i", 0.2302, 0.9316, 0.0833], ["O", "2i", 0.2861, 0.3537, 0.0878], ["O", "2i", 0.2971, 0.9522, 0.787], ["O", "2i", 0.3409, 0.3407, 0.7893], ["O", "2i", 0.3454, 0.6981, 0.9096], ["O", "2i", 0.3994, 0.6445, 0.2898], ["O", "2i", 0.421, 0.5284, 0.5861], ["O", "2i", 0.4423, 0.1044, 0.4094]], "relaxed_in": "r²SCAN+U (U = 1.7 eV on Mn and 1 eV on V)", "before_relaxation": {"source": "a calculated one from the Materials Project", "space_group": "R-3", "cell": {"a": 8.543, "c": 22.722}, "sites": [["Li", "18f", 0.0128, 0.3811, 0.2158], ["Mn", "6c", 0, 0, 0.1502], ["V", "6c", 0, 0, 0.351], ["P", "18f", 0.0078, 0.714, 0.2505], ["O", "18f", 0.0145, 0.8194, 0.307], ["O", "18f", 0.0469, 0.836, 0.5943], ["O", "18f", 0.0785, 0.564, 0.8653], ["O", "18f", 0.091, 0.569, 0.5692]]}}, "values": {"formation_energy_eV_per_atom": -2.537, "energy_above_hull_meV_per_atom": 26, "band_gap_eV": 0.89, "gap_is_direct": true, "least_direct_gap_eV": 0.89, "density_g_per_cm3": 2.99, "volume_Å3_per_atom": 11.44, "magnetic_order": "antiferromagnetic", "kind_of_order_is_decided_in_this_method": false, "net_moment_μB_per_formula_unit": 0.0, "dimensions_of_bonding": 3, "is_polar": false, "nearest_neighbours_Å": {"P–O": 1.51, "V–O": 1.81, "Li–O": 1.93, "Mn–O": 2.14}, "neighbours": {"Li1, Li2 and Li3": "4 O at 1.93 to 2.06 Å [LiO₄, with angles of 93 to 122°]", "Mn": "6 O at 2.14 to 2.22 Å [MnO₆ octahedron, angles 84 to 99°]", "V": "6 O at 1.81 to 2.05 Å [VO₆ octahedron, uneven bonds, angles 86 to 94°]", "P1, P2 and P3": "4 O at 1.51 to 1.57 Å", "O1, O3 and O10": "1 P at 1.54 to 1.57 Å, 1 Li at 1.99 to 2.04 Å and 1 V at 1.95 to 2.05 Å", "O2, O7 and O8": "1 P at 1.51 to 1.52 Å, 1 Li at 1.93 to 1.95 Å and 1 Mn at 2.14 to 2.15 Å", "O4, O11 and O12": "1 P at 1.52 to 1.55 Å and 1 V at 1.81 to 1.89 Å (P–O–V 157 to 158°)", "O5, O6 and O9": "1 P at 1.54 to 1.55 Å, 2 Li at 1.96 to 2.06 Å and 1 Mn at 2.19 to 2.22 Å"}, "shortest_distances_of_other_pairs_Å": {"Li–Mn": 2.82, "Li–V": 3.38, "Li–Li": 3.38}, "lowest_mixture_of_other_formulas": [{"formula": "Li2MnP2O7", "space_group": "P2_1/c", "share_of_atoms": 0.6, "formation_energy_eV_per_atom": -2.549, "structure_is_from": "the Materials Project"}, {"formula": "LiVO(PO4)", "space_group": "Pnma", "share_of_atoms": 0.4, "formation_energy_eV_per_atom": -2.584, "structure_is_from": "the Materials Project"}], "energy_above_that_mixture_meV_per_atom": 26}, "notes_on_the_results": {"notes": ["The crystal's relaxation began in space group R-3 with 40 atoms in the primitive cell, and didn't keep that symmetry.", "Through its 4 O, each Li shares an edge with 1 Mn, and corners with 2 Li (Li–O–Li 114 to 117°), 1 Mn, 1 V and 4 P. Through its 6 O, Mn shares edges with 3 Li, and corners with 3 Li and 6 P. Through its 6 O, V shares corners with 3 Li and 6 P. Through its 4 O, each P shares corners with 4 Li, 2 Mn and 2 V.", "Another structure of this formula, one from the Materials Project in space group R-3, lies 1 meV per atom above the crystal, which counts as a tie, and has nearly the same volume.", "The magnetic order is undecided, since the lowest states are too close to rank with confidence.", "The gap depends on the order: in r²SCAN+U and on the same k-points, another state, with a net moment of 6.0 μB per formula unit, has a gap that is 0.13 eV narrower.", "Occupations of the d shells' natural orbitals, out of 1 for each spin, with U = 1.7 eV on Mn and 1 eV on V: Mn, majority 1.00 × 3, 0.99, 0.98 and minority 0.09, 0.08, 0.02 × 3; V, majority 0.99, 0.32, 0.27, 0.25, 0.24 and minority 0.28, 0.26, 0.17, 0.16, 0.12.", "The electrons with a U may settle in several states, and this is the lowest that a search found in this cell. The orbitals with a U have less symmetry than the starting structure, and the atoms were free to follow."]}, "run_times": {"relaxation_and_ground_state": ["The learned potential PET-OMat, first guess at the structure, which DFT may not use (40 atoms): 9 s on 4 vCPUs (Intel Xeon).", "r²SCAN+U single point (40 atoms, 25 k-points, spin-polarised): 23 s on 16 vCPUs (Intel Xeon).", "r²SCAN+U search for the lowest filling of the orbitals (40 atoms, 9 k-points, spin-polarised, light settings): 10 min on 4 vCPUs (Intel Xeon).", "r²SCAN+U search for the lowest filling of the orbitals, 2 runs (spin-polarised, light settings): 70 s (80 atoms, 4 k-points) and 3.7 min (40 atoms, 8 k-points) on 16 vCPUs (Intel Xeon).", "r²SCAN+U single point, 47 runs (spin-polarised): from 21 s (40 atoms, 3×3×3 k-mesh) to 10 min (160 atoms, 15 k-points, light settings) on 16 vCPUs (Intel Xeon), summing to 1.8 h.", "r²SCAN+U relaxation, 7 runs (40 atoms, spin-polarised): from 2.8 min (90 k-points, 2 steps) to 13 min (50 k-points, 26 steps) on 16 vCPUs (Intel Xeon), summing to 42 min.", "r²SCAN+U single point with band energies, 2 runs (80 atoms, 45 k-points, spin-polarised): 3.0 min (bands at 46 k-points) and 3.1 min (bands at 114 k-points) on 16 vCPUs (Intel Xeon).", "Together these used 43 vCPU-hours."]}}